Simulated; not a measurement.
{"formula": "KLaPdO3", "space_group": "C2/m", "property": "band gap", "method": {"name": "HSE06, without phonons or spin–orbit coupling, but for the values that name the coupling", "program": "dft", "known_error": "We have no test on such crystals, and in our tests on nine compounds of Pd, Pt or Ir without moments, none an oxide, fluoride or chloride, HSE06 missed the measured gap by 0.3 eV on average, either way."}, "notes": ["HSE06's band edges were sought on its k-mesh, at points where the ground state's bands lie at or near their edges, and where its own levels pointed to a narrower gap. So a place that symmetry doesn't fix is usually taken from those bands, and is only rough.", "Coordinates of k are in the reciprocal axes of the conventional cell."], "values": {"band_gap_eV": 2.17, "gap_type": "indirect", "valence_top_at": "near k = (0, 0.49, 0)", "conduction_bottom_at": "zone-boundary point k = (1, 0, 0)", "least_direct_gap_eV": 2.56, "least_direct_gap_at": "zone-boundary point k = (1, 0, 0)", "band_gap_with_spin_orbit_eV": 2.18}, "structure": {"cell": {"a": 13.437, "b": 3.987, "c": 7.455, "beta": 105.69}, "sites": [["K", "4i", 0.1415, 0, 0.0654], ["La", "4i", 0.1504, 0, 0.5843], ["Pd", "4i", 0.4935, 0, 0.728], ["O", "4i", 0.0069, 0, 0.3028], ["O", "4i", 0.3338, 0, 0.6375], ["O", "4i", 0.3492, 0, 0.2132]], "relaxed_in": "r²SCAN", "starting_structure": "a measured one from the Crystallography Open Database"}, "ground_state": {"method": "r²SCAN", "program": "dft", "energy_above_hull_meV_per_atom": 0, "band_gap_eV": 0.69, "magnetic_order": "none"}, "notes_on_the_results": {"notes": ["The gap with spin–orbit coupling is HSE06's, plus the 0.01 eV that the coupling adds to the gap in r²SCAN on this structure."]}, "run_times": {"this_property": ["HSE06 single point with band energies (12 atoms, 80 k-points, bands at 5 k-points): 43 s on 16 vCPUs (Intel Xeon).", "r²SCAN+SOC single point with band energies (12 atoms, 80 k-points, with a search for the band edges over many further k-points): 18 s on 16 vCPUs (AMD EPYC).", "Together these used 16 vCPU-minutes.", "Of these, the runs added for a study of the band edges with spin–orbit coupling (methods run: r²SCAN+SOC) used 4.8 vCPU-minutes.", "A calculation may also rest on runs that weren't added for it."]}}